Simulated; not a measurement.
{"formula": "CaRu2GaC", "space_group": "Cmcm", "property": "Bader charges", "method": {"name": "r²SCAN, with Bader's analysis of the density", "program": "our DFT code", "known_error": "In our tests on over 100 crystals, our DFT code's and VASP's mean charges of an element differed by 0.01 e in the median, and by about 0.3 e at most, in perchlorates, where our DFT code's match a calculation with all the electrons."}, "notes": ["A Bader charge is not an oxidation state: in a salt it's usually smaller, and in an alloy it also counts how the atoms share the space.", "Our own script averages the atoms' charges, and gives any maximum of the density on a bond between two like atoms of a non-metal or metalloid to those atoms.", "Electrons between the atoms, as in an electride, count as an atom's unless the density has a maximum there."], "values": {"mean_charges_e": {"Ca": 1.44, "Ru": -0.27, "Ga": 0.04, "C": -0.94}, "mean_basin_volumes_Å3": {"Ca": 12.7, "Ru": 18.8, "Ga": 15.1, "C": 13.6}}, "structure": {"cell": {"a": 4.01, "b": 10.834, "c": 7.277}, "sites": [["Ca", "4c", 0, 0.4534, 0.25], ["Ru", "8f", 0, 0.1651, 0.0562], ["Ga", "4c", 0, 0.7257, 0.25], ["C", "4a", 0, 0, 0]], "relaxed_in": "r²SCAN", "starting_structure": "a calculated one from the Alexandria database"}, "ground_state": {"method": "r²SCAN", "program": "our DFT code", "energy_above_hull_meV_per_atom": 19, "magnetic_order": "none"}, "run_times": {"this_property": ["Our DFT code, r²SCAN single point with Bader charges (10 atoms, 540 k-points): 30 s on 4 vCPUs (AMD EPYC)."]}}